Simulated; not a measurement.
{"formula": "KEuP4O12", "space_group": "P2_1", "property": "Mössbauer parameters", "of": {"nucleus": "151Eu"}, "method": {"name": "r²SCAN", "program": "dft", "known_error": "In our tests its isomer shifts missed 26 measured ones by 1.3 mm/s on average, of a range of 14."}, "notes": ["The parameters are for atoms at rest. Velocities are for the γ ray of 21.54 keV. The coupling is eQVzz, for the ground level's tabulated quadrupole moment Q of +903 mb (Stone, IAEA, INDC(NDS)-0833, 2021).", "The isomer shift is against EuF₃, from the density at the nucleus by a straight line that is fitted to the measured shifts of 26 sites. It spreads the shifts of Eu(II) about half as widely again as they are measured. For Eu(III) it has held only in oxides and a fluoride. Beside Cl and Br, r²SCAN left that ion partly divalent, and its shift 4 mm/s too low. We haven't compared this nucleus's calculated couplings with measured ones.", "Spin–orbit coupling is left out, which can move the gradients at and beside Eu. In our tests it moved some heavy elements' by next to nothing, and Bi's in Bi₂Se₃ by over half.", "The gradients are those of the magnetic state, whose order, uneven filling of the orbitals or slight distortion can give a site a gradient or an asymmetry that the structure's symmetry forbids.", "The line was fitted to shifts from −13.6 to +0.8 mm/s, so one outside that range may be further off.", "The remaining notes are on the crystal's structure and ground state.", "r²SCAN puts Eu's filled 4f levels too high, which narrows the gap of a compound of divalent Eu or closes it, and its volume can be 5% too small. It also binds trivalent Eu too weakly, by about 0.6 eV for each Eu atom beyond its usual error, in our test against measurement.", "Beside the open 4f shell of trivalent Ce, Eu or Yb, the gap in r²SCAN usually opens at the 4f levels, and was 4 to 8 times too narrow in our tests on five oxides.", "r²SCAN can choose the wrong magnetic order, or give one to a crystal that really has none."], "caution": "The crystal's structure or ground state is in some doubt; see the notes after the results.", "values": {"sites": {"Eu": {"isomer_shift_mm_per_s": 1.3, "quadrupole_coupling_mm_per_s": null}}}, "structure": {"cell": {"a": 7.264, "b": 8.415, "c": 7.948, "beta": 91.8}, "sites": [["K", "2a", 0.231, 0.0087, 0.2799], ["Eu", "2a", 0.2645, 0.6928, 0.7556], ["P", "2a", 0.0646, 0.0701, 0.9031], ["P", "2a", 0.1185, 0.441, 0.3988], ["P", "2a", 0.3999, 0.2737, 0.8991], ["P", "2a", 0.5003, 0.0437, 0.6202], ["O", "2a", 0.0313, 0.2867, 0.3525], ["O", "2a", 0.0401, 0.5787, 0.2768], ["O", "2a", 0.0699, 0.6, 0.9626], ["O", "2a", 0.1104, 0.4985, 0.5753], ["O", "2a", 0.1821, 0.9268, 0.9274], ["O", "2a", 0.1876, 0.226, 0.8813], ["O", "2a", 0.3312, 0.9433, 0.613], ["O", "2a", 0.3275, 0.4302, 0.3441], ["O", "2a", 0.4168, 0.434, 0.8232], ["O", "2a", 0.4678, 0.2453, 0.0755], ["O", "2a", 0.468, 0.6457, 0.5297], ["O", "2a", 0.491, 0.6479, 0.2127]], "relaxed_in": "r²SCAN", "starting_structure": "a calculated one from the Materials Project"}, "ground_state": {"method": "r²SCAN", "program": "dft", "energy_above_hull_meV_per_atom": 0, "magnetic_order": "ferromagnetic", "kind_of_order_is_decided_in_this_method": false}, "notes_on_the_results": {"notes": ["At Eu the calculation gives a quadrupole coupling eQVzz of ±5.16 mm/s, from Vzz = ±4.11 and η = 0.99, with Vzz in 10²¹ V/m².", "No quadrupole coupling is given as a value, since the f shell isn't half full, and this calculation can't be relied on for which of its orbitals are filled.", "No hyperfine field is given, since in our tests at Eu and Gd its contact part was 3 to 8 times the whole measured field.", "The remaining notes are on the crystal's structure and ground state.", "Its Eu has a moment of about 6 μB, which marks it as trivalent, or nearly so. The real trivalent ion has no moment in its ground state, since its orbital moment, which is left out here, cancels its spin. r²SCAN also puts its one empty majority-spin 4f level at or just above the Fermi level, which closes any real gap or makes it far too narrow.", "The magnetic order is undecided, since the lowest states are too close to rank with confidence."]}, "run_times": {"this_property": ["r²SCAN single point with electric field gradients (36 atoms, 96 k-points, spin-polarised): 3.5 min on 16 vCPUs (AMD EPYC)."]}}